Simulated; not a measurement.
{"formula": "BiMn(BO3)2", "space_group": "P-1", "property": "magnetic ground state among collinear orders", "method": {"name": "r²SCAN+U (U = 1.7 eV on Mn)", "program": "dft", "known_error": "On oxides and halides with a U in our tests, it told rightly whether a magnet has a net moment or is an antiferromagnet in 158 of 184, missed measured ordered moments by 0.3 μB on average, and gave an order to 10 of 11 that really have none. Its competing phases and elements may have used one too. Put on one zero, their energies agreed within 0.13 meV per atom in nine of ten, but about one magnetic run in fifty ended in another state."}, "notes": ["The moments are spins alone, and a site's is that within a sphere whose radius is about 0.4 of its atom's shortest bond.", "A label such as O3 counts that element's sites, in the structure's order.", "The values with spin–orbit coupling rest on a further run, with no atom moved and the spins started along c. All the others leave it out.", "In our tests on oxides, the gap in r²SCAN with a U missed measured ones by 0.5 eV on average, and was about as often too wide as too narrow.", "With a U, an order of the d orbitals can distort a crystal far more than it really does."], "caution": "Some of these results are doubtful; see the notes after them.", "structure": {"cell": {"a": 4.756, "b": 4.885, "c": 5.881, "alpha": 90.99, "beta": 111.99, "gamma": 117.88}, "sites": [["Bi", "1a", 0, 0, 0], ["Mn", "1g", 0, 0.5, 0.5], ["B", "2i", 0.4861, 0.2521, 0.7189], ["O", "2i", 0.2179, 0.4881, 0.2813], ["O", "2i", 0.22, 0.2963, 0.7231], ["O", "2i", 0.4629, 0.9671, 0.7385]], "relaxed_in": "r²SCAN+U (U = 1.7 eV on Mn)", "starting_structure": "a calculated one from the Alexandria database"}, "values": {"magnetic_order": "antiferromagnetic", "kind_of_order_is_decided_in_this_method": true, "net_moment_μB_per_formula_unit": 0.0, "site_moments_μB": {"Mn": [3.41, -3.41], "O3": [0.04, -0.04]}, "with_spin_orbit": {"sizes_of_spin_moments_μB": {"Mn": 3.41}}, "without_it_on_the_same_k_points": {"sizes_of_spin_moments_μB": {"Mn": 3.41}}, "list_of_orders": [{"order": "the ground state's order (spins opposed in none of the Mn–Mn pairs at 4.76 Å, all at 4.89 Å and all at 5.88 Å)", "energy_meV_per_magnetic_atom": -1.1}, {"order": "spins opposed in none of the Mn–Mn pairs at 4.76 Å, all at 4.89 Å and none at 5.88 Å", "energy_meV_per_magnetic_atom": -1.0}, {"order": "parallel spins", "energy_meV_per_magnetic_atom": 0}, {"order": "spins opposed in none of the Mn–Mn pairs at 4.76 Å, none at 4.89 Å and all at 5.88 Å", "energy_meV_per_magnetic_atom": 0.3}, {"order": "spins opposed in all of the Mn–Mn pairs at 4.76 Å, all at 4.89 Å and all at 5.88 Å", "energy_meV_per_magnetic_atom": 0.9}]}, "ground_state": {"method": "r²SCAN+U", "program": "dft", "energy_above_hull_meV_per_atom": 23}, "notes_on_the_results": {"notes": ["By their coarse meshes of k-points, the list's energies can be several meV off.", "The crystal's relaxation began in space group R-3 with 10 atoms in the primitive cell, and didn't keep that symmetry.", "Spins are parallel out to 4.76 Å, and opposed in all of the Mn–Mn pairs at 4.89 Å and in all at 4.98 Å. The spins form alternating (0 1 −1) layers, 3.7 Å apart.", "This is the lowest state found from eight collinear starts. The list's distances and energies, per Mn, are from rougher runs with fewer k-points, on the structure relaxed from parallel spins. With the full k-points, and relaxed only where that promised a gain, this state lies 1.1 meV per Mn below parallel spins. Relaxing this order promised next to no gain, so its structure is the one to which the parallel start relaxed. The list leaves out further states, from +1.1 up.", "The electrons with a U may settle in several states, and this is the lowest that a search found in this cell. The orbitals with a U have less symmetry than the starting structure, and the atoms were free to follow. A run that starts from free atoms' orbitals, with high parallel spins, ends instead in a metal. That lies 2 meV per atom above the lowest state that a search of the orbitals finds, with both on a starting guess that a learned potential had relaxed and DFT hadn't."]}}